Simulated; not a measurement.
{"formula": "LiBaF3", "space_group": "Pm-3m", "property": "the electronic and static permittivities, Born charges and optical vibrations at Γ", "method": {"name": "the dielectric response, starting from the crystal as relaxed in LDA", "program": "our DFT code", "run_in": "LDA", "as_run": ["Our DFT code calculated the response to a field and the vibrations at Γ by perturbation theory in LDA, for the relaxed crystal."], "by_quantity": ["birefringence: LDA, of the electrons alone, at long wavelengths; in size", "refractive index: LDA, of the electrons alone, at long wavelengths"], "in_general": "Perturbation theory gives the electronic permittivity and, except in most magnets, the Born charges. Where it can't take the ground state's functional, another stands in. Harmonic vibrations give the ions' part. Against measurements, r²SCAN's electronic permittivity was typically 5% off (HSE06's 2%), at worst 31% high or 66% low, and the top frequency 3%. Across 120 crystals, r²SCAN's static permittivity was typically 4% off below 20, and 21% above. Our DFT code gives the electrons' response and force constants. A repeat uses VASP. Our own scripts take slopes where runs give only forces or Berry phases, impose symmetry and sum rules, find the modes, and apply Gonze and Lee's formulas."}, "notes": ["Our DFT code calculated the response to a field and the vibrations at Γ by perturbation theory in LDA, for the relaxed crystal."], "structure": {"cell": {"a": 3.888}, "sites": [["Li", "1a", 0, 0, 0], ["Ba", "1b", 0.5, 0.5, 0.5], ["F", "3d", 0.5, 0, 0]], "relaxed_in": "LDA", "starting_structure": "a calculated one from the Materials Project"}, "values": {"electronic_permittivity": 2.74, "static_permittivity": 12.8, "refractive_index": 1.655, "birefringence": 0, "lowest_optical_vibration_at_Γ_in_cm⁻¹": 149, "highest_vibration_at_Γ_without_the_longitudinal_shift_in_cm⁻¹": 407, "highest_vibration_at_Γ_with_the_longitudinal_shift_in_cm⁻¹": 517}, "notes_on_the_results": {"notes": ["Electronic permittivity ε∞, with the ions held: 2.74. Well below the gap and above the vibrations, the mean gives a refractive index of 1.655.", "Born charges in e, as means over directions: Li +1.05, Ba +2.80, F −1.28 (principal values −1.41, −1.41 and −1.02).", "Static permittivity, with the ions free and the cell held: 12.8. Of the 10.0 that the ions add to the mean, 8.64 comes from the vibration at 149 cm⁻¹ (kinetic energy 66% F and 31% Ba) and 1.07 from that at 407 cm⁻¹ (88% Li and 12% F). The polar vibrations' mean frequency, weighted by what each adds and taken over inverse squares, is 159 cm⁻¹.", "Optical vibrations at Γ, without the longitudinal shift, in cm⁻¹: 149* (×3), 201 (×3), 329* (×3), 407* (×3). Those marked * are infrared-active. The lowest one's kinetic energy is 66% F and 31% Ba, and the highest one's 88% Li and 12% F. With the field that a long polar wave brings, the highest frequency in any direction is 517 cm⁻¹, and that vibration's kinetic energy is 69% Li and 29% F."]}, "run_times": {"this_calculation": ["Our DFT code, LDA DFPT Γ-point phonons, permittivity and Born charges with their ground state (5 atoms, 256 k-points, 256-point k-mesh for the density and further k-points of its own for the field's response): 5 s on 4 vCPUs (AMD EPYC)."]}}